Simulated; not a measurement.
{"formula": "W2As3", "space_group": "C2/m", "property": "pair of antisites", "of": {"defect": "As and W on each other's sites", "charge": 0}, "method": {"name": "r²SCAN supercell, relaxed in a fixed cell", "program": "dft", "known_error": "It wasn't checked against measurement; in our tests larger cells changed it by up to 0.52 eV, and may change it by more where the two atoms aren't neighbours or leave their sites."}, "notes": ["Two nearby atoms of unlike elements, from among As and W, were exchanged in a supercell of 50 atoms that repeats every 9.6 Å, and all atoms were relaxed in the fixed cell.", "An element's sites are numbered in the order in which the structure lists them.", "The values leave out spin–orbit coupling."], "structure": {"cell": {"a": 13.346, "b": 3.319, "c": 9.612, "beta": 124.82}, "sites": [["W", "4i", 0.1529, 0, 0.3727], ["W", "4i", 0.2522, 0, 0.1274], ["As", "4i", 0.0854, 0, 0.8135], ["As", "4i", 0.3752, 0, 0.4542], ["As", "4i", 0.3942, 0, 0.8688]], "relaxed_in": "r²SCAN", "starting_structure": "a calculated one from the Materials Project"}, "values": {"energy_to_exchange_two_nearby_atoms_eV": 4.3}, "ground_state": {"method": "r²SCAN", "program": "dft", "energy_above_hull_meV_per_atom": 0, "magnetic_order": "none"}, "notes_on_the_results": {"notes": ["The cheapest pair is As3–W1 (2.62 Å), whose exchange takes 4.30 eV.", "The mean distance to the atoms that were nearest to each site goes from 2.58 to 2.71 Å with W on As3's site (3 W and 2 As, which end at 2.52 to 3.15 Å) and from 2.58 to 2.70 Å with As on W1's site (5 As and 1 W, which end at 2.38 to 3.05 Å). Those atoms are each site's nearest before the swap, and needn't be so afterwards. The distances that shorten by 0.4 Å or more, to under 3.6 Å, are 2 As–W from 3.32 to 2.67 Å and 1 As–As from 3.95 to 3.41 Å. In all, 1 As and 1 W move by 0.6 to 0.7 Å.", "A learned potential (PET-OMat) gave DFT its first guesses, and found no other low minimum by pushing the atoms around this pair, leaving aside any in which it goes back. Also relaxed: As2–W1 (2.60 Å), 0.16 eV higher; As3–W2 (2.58 Å), 0.21 eV higher; As2–W1 (2.53 Å), 0.40 eV higher; As1–W1 (2.61 Å), 0.63 eV higher; As2–W2 (2.58 Å), 1.12 eV higher; As1–W2 (2.52 Å), 1.26 eV higher. That comparison is only on the relaxation's coarser k-points."]}, "run_times": {"this_property": ["The learned potential PET-OMat, relaxations of a supercell with an antisite pair (50 atoms, 7 defect positions): 32 s on 16 vCPUs (AMD EPYC).", "r²SCAN relaxation in a fixed cell, 8 runs (50 atoms, 3×3×3 k-mesh): from 81 s (9 steps) to 4.6 min (12 steps) on 16 vCPUs, summing to 22 min.", "r²SCAN single point, 16 runs: from 50 s (10 atoms, 840 k-points) to 7.0 min (50 atoms, 168 k-points) on 16 vCPUs, summing to 41 min.", "r²SCAN single point (10 atoms, 135 k-points): 18 s on 4 vCPUs (Intel Xeon).", "Together these used 17 vCPU-hours.", "Its runs, timed or not, include those on the perfect crystal."]}}